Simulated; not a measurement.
{"formula": "In4P6N12S", "space_group": "Cm", "property": "electric field gradients and quadrupole couplings", "method": {"name": "r²SCAN", "program": "dft", "known_error": "In our tests on 74 crystals, 83 quadrupole couplings of various elements lay typically 10% from the measured ones, and within 25% four times in five, though small ones can be far off."}, "notes": ["The gradients are for atoms at rest. Vzz is the tensor's principal value of largest size. A coupling is the size of eQVzz/h, for the isotope's tabulated quadrupole moment Q (Stone, IAEA, INDC(NDS)-0833, 2021). A site's number counts its element's sites in the structure's order.", "Spin–orbit coupling is left out, which can move the gradients at and beside In. In our tests it moved some heavy elements' by next to nothing, and Bi's in Bi₂Se₃ by over half."], "caution": "Some of these results are doubtful; see the notes after them.", "structure": {"cell": {"a": 8.761, "b": 11.807, "c": 7.432, "beta": 126.12}, "sites": [["In", "2a", 0, 0, 0], ["In", "2a", 0.2302, 0, 0.534], ["In", "4b", 0.2799, 0.3238, 0.2581], ["P", "4b", 0.0848, 0.3749, 0.4992], ["P", "4b", 0.3357, 0.1283, -0.0034], ["P", "4b", 0.4539, 0.2558, 0.7496], ["N", "2a", 0.2679, 0, 0.9666], ["N", "2a", 0.5191, 0, 0.5138], ["N", "4b", 0.0229, 0.337, 0.249], ["N", "4b", 0.1683, 0.211, 0.9675], ["N", "4b", 0.3134, 0.3643, 0.6621], ["N", "4b", 0.379, 0.1533, 0.8181], ["N", "4b", 0.4609, 0.2173, 0.5388], ["S", "2a", 0.7154, 0, 0.0677]], "relaxed_in": "r²SCAN", "starting_structure": "a guess, made by putting other elements into another crystal's structure, and relaxing or resizing it with learned potentials"}, "values": {"sites": {"In1": {"Vzz_1e21_V_per_m2": 11.0, "asymmetry": 0.27, "Vzz_axis": "along b", "isotope": "115In", "quadrupole_coupling_size_MHz": 205, "highest_NQR_line_MHz": 33.9}, "In2": {"Vzz_1e21_V_per_m2": -8.61, "asymmetry": 0.31, "Vzz_axis": "at 48° to its shortest bond (to N)", "isotope": "115In", "quadrupole_coupling_size_MHz": 161, "highest_NQR_line_MHz": 26.6}, "In3": {"Vzz_1e21_V_per_m2": -15.9, "asymmetry": 0.09, "Vzz_axis": "towards a neighbouring S", "isotope": "115In", "quadrupole_coupling_size_MHz": 298, "highest_NQR_line_MHz": 49.6}, "P1": {"Vzz_1e21_V_per_m2": -2.26, "asymmetry": 0.72}, "P2": {"Vzz_1e21_V_per_m2": -1.73, "asymmetry": 0.78}, "P3": {"Vzz_1e21_V_per_m2": 2.15, "asymmetry": 0.46}, "N1": {"Vzz_1e21_V_per_m2": 6.35, "asymmetry": 0.33, "isotope": "14N", "quadrupole_coupling_size_MHz": 3.14, "highest_NQR_line_MHz": 2.61}, "N2": {"Vzz_1e21_V_per_m2": 6.12, "asymmetry": 0.64, "isotope": "14N", "quadrupole_coupling_size_MHz": 3.03, "highest_NQR_line_MHz": 2.76}, "N3": {"Vzz_1e21_V_per_m2": -5.52, "asymmetry": 0.88, "isotope": "14N", "quadrupole_coupling_size_MHz": 2.73, "highest_NQR_line_MHz": 2.64}, "N4": {"Vzz_1e21_V_per_m2": -5.83, "asymmetry": 0.75, "isotope": "14N", "quadrupole_coupling_size_MHz": 2.88, "highest_NQR_line_MHz": 2.7}, "N5": {"Vzz_1e21_V_per_m2": 5.87, "asymmetry": 0.4, "isotope": "14N", "quadrupole_coupling_size_MHz": 2.9, "highest_NQR_line_MHz": 2.47}, "N6": {"Vzz_1e21_V_per_m2": 5.96, "asymmetry": 0.7, "isotope": "14N", "quadrupole_coupling_size_MHz": 2.95, "highest_NQR_line_MHz": 2.73}, "N7": {"Vzz_1e21_V_per_m2": -6.62, "asymmetry": 0.55, "isotope": "14N", "quadrupole_coupling_size_MHz": 3.27, "highest_NQR_line_MHz": 2.9}, "S": {"Vzz_1e21_V_per_m2": -14.2, "asymmetry": 0.94, "isotope": "33S", "quadrupole_coupling_size_MHz": 23.8, "highest_NQR_line_MHz": 13.5}}}, "ground_state": {"method": "r²SCAN", "program": "dft", "energy_above_hull_meV_per_atom": 79, "magnetic_order": "none"}, "notes_on_the_results": {"notes": ["By Löwdin's projections, In1's p orbital along the axis of Vzz holds 0.23 electrons, and the two across it 0.39 each on average; In2's p orbital along the axis of Vzz holds 0.44 electrons, and the two across it 0.29 each on average; In3's p orbital along the axis of Vzz holds 0.49 electrons, and the two across it 0.40 each on average. These counts move charge from anions to cations, so they compare only between sites with like neighbours, and to about 0.03 electron. In our tests an imbalance of under 0.2 electron followed the gradient poorly.", "Where the asymmetry is near 1, Vzz's sign and axis say little.", "The remaining notes are on the crystal's structure and ground state.", "At its size, the gap in r²SCAN is typically 20 to 40% too narrow, by our tests, and can be under half the real one."]}, "run_times": {"this_property": ["r²SCAN single point with electric field gradients (23 atoms, 5×5×5 k-mesh): 14 s on 16 vCPUs (AMD EPYC).", "r²SCAN single point (23 atoms, 5×5×5 k-mesh): 17 s on 16 vCPUs (AMD EPYC).", "Together these used 8.3 vCPU-minutes."]}}